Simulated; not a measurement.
{"formula": "KLiWF6", "space_group": "C2/c", "property": "magnetic ground state among collinear orders", "method": {"name": "r²SCAN+U (U = 3 eV on W)", "program": "dft", "known_error": "On oxides and halides with a U in our tests, it told rightly whether a magnet has a net moment or is an antiferromagnet in 158 of 184, missed measured ordered moments by 0.3 μB on average, and gave an order to 10 of 11 that really have none. Its competing phases and elements may have used any of our builds. Put on one zero, their energies agreed within 0.13 meV per atom in nine of ten, but about one magnetic run in fifty ended in another state."}, "notes": ["The moments are spins alone, and a site's is that within a sphere whose radius is about 0.4 of its atom's shortest bond. That holds only a third to three quarters of a 4d or 5d ion's spin.", "A label such as F3 counts that element's sites, in the structure's order.", "The values with spin–orbit coupling rest on a further run, with no atom moved and the spins started along c. All the others leave it out.", "The gap in r²SCAN+U may be too narrow, but a U on Mo or W can also open a gap in a crystal that is really a metal.", "The magnetic orders were compared without spin–orbit coupling, which is strong on W, and can change which is lowest.", "With a U, an order of the d orbitals can distort a crystal far more than it really does."], "caution": "Some of these results are doubtful; see the notes after them.", "structure": {"cell": {"a": 5.464, "b": 9.054, "c": 11.376, "beta": 90.94}, "sites": [["K", "4a", 0, 0, 0], ["Li", "4e", 0, 0.3215, 0.25], ["W", "4e", 0, 0.6643, 0.25], ["F", "8f", 0.137, 0.4981, 0.342], ["F", "8f", 0.1831, 0.1954, 0.8478], ["F", "8f", 0.1888, 0.1757, 0.3426]], "relaxed_in": "r²SCAN+U (U = 3 eV on W)", "starting_structure": "a calculated one from the Alexandria database"}, "values": {"magnetic_order": "ferromagnetic", "kind_of_order_is_decided_in_this_method": false, "net_moment_μB_per_formula_unit": 2.0, "magnetisation_T": 0.17, "site_moments_μB": {"W": 0.93, "F3": 0.04}, "with_spin_orbit": {"sizes_of_spin_moments_μB": {"W": 0.91}, "net_spin_moment_μB_per_formula_unit": 1.95}, "without_it_on_the_same_k_points": {"sizes_of_spin_moments_μB": {"W": 0.93}, "net_spin_moment_μB_per_formula_unit": 2.0}, "list_of_orders": [{"order": "parallel spins", "energy_meV_per_magnetic_atom": 0}, {"order": "spins opposed in none of the W–W pairs at 5.29 Å, half at 6.42 Å and half at 6.46 Å", "energy_meV_per_magnetic_atom": 0.0}, {"order": "spins opposed in none of the W–W pairs at 5.29 Å, all at 6.42 Å and all at 6.46 Å", "energy_meV_per_magnetic_atom": 0.0}, {"order": "spins opposed in half of the W–W pairs at 5.29 Å, none at 6.42 Å and half at 6.46 Å", "energy_meV_per_magnetic_atom": 0.0}, {"order": "spins opposed in all of the W–W pairs at 5.29 Å, none at 6.42 Å and all at 6.46 Å", "energy_meV_per_magnetic_atom": 0.1}]}, "ground_state": {"method": "r²SCAN+U", "program": "dft", "energy_above_hull_meV_per_atom": 19}, "notes_on_the_results": {"notes": ["By their coarse meshes of k-points, the list's energies can be several meV off.", "The lowest orders that were compared lie within 1 meV per magnetic atom of each other, so in this method the crystal would order only below about 10 K, if at all, unless other pairs of spins couple more strongly.", "The crystal's relaxation began in space group P-31c with 18 atoms in the primitive cell, and didn't keep that symmetry.", "The lowest calculated mixture of competing phases rests on the fitted energy of W, with which that metal's compounds are usually off by 0.1 eV for each of its atoms, and seldom by over 0.3. Alloys and other metal-rich compounds of W are left out in r²SCAN+U, and one of them might lower the mixture.", "The magnetic order is undecided, since the lowest states are too close to rank with confidence. One of them has opposed spins and no net moment, and the values are for another.", "This is the lowest state found from 11 collinear starts. The list's distances and energies, per W, are from rougher runs with fewer k-points, on the structure relaxed from parallel spins. In the rougher runs, an opposed order at 0.0 meV per W has a gap in r²SCAN+U that is 0.06 eV wider than parallel spins'. The list leaves out further states, from 0.0 up.", "The electrons with a U may settle in several states, and this is the lowest that a search found in this cell. The orbitals with a U have less symmetry than the starting structure, and the atoms were free to follow. A run that starts from free atoms' orbitals, with high parallel spins, ends instead in a metal. That lies 63 meV per atom above the lowest state that a search of the orbitals finds, with both on a starting guess that a learned potential had relaxed and DFT hadn't."]}}